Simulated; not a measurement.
{"formula": "Ba3B2N4", "space_group": "P2_12_12_1", "property": "dielectric response", "method": {"name": "r²SCAN perturbation theory, at 0 K", "program": "dft", "known_error": "In our tests against measurements, in r²SCAN, electronic permittivities of main-group and closed-shell compounds were typically 4% too high (65 crystals), and static ones under 20 were 4% off (85, mostly measured at room temperature)."}, "notes": ["The indices and the reflectance, at normal incidence, hold well below the gap and above the vibrations, and the polarisability is by Clausius and Mossotti's relation. A single permittivity is a mean over directions, and the single index and the reflectance follow from the mean electronic permittivity. The principal indices are listed lowest first, and the birefringence is their spread.", "Tensors have x along a and y in the plane of a and b, and a Born tensor is that of the atom at its site's listed position, with a row for each direction of the field. An element's sites are numbered in the structure's order.", "The listed frequencies are harmonic, at Γ and transverse, with each degenerate set given once. Stability away from Γ wasn't calculated.", "The static permittivity is for a cell that keeps its shape, so it leaves out any part from a piezoelectric strain.", "The remaining notes are on the crystal's structure and ground state.", "The gap in r²SCAN is typically 20 to 30% too narrow, by our tests."], "caution": "Some of these results are doubtful; see the notes after them.", "values": {"static_permittivity": 16.1, "electronic_permittivity": 4.2, "ionic_permittivity": 11.9, "refractive_index": 2.05, "principal_refractive_indices": [1.993, 2.021, 2.128], "birefringence": 0.135, "reflectance_below_the_gap": 0.118, "electronic_polarisability_Å3_per_formula_unit": 21.5, "static_permittivity_tensor": [[16.8, 0, 0], [0, 15.7, 0], [0, 0, 15.7]], "electronic_permittivity_tensor": [[4.09, 0, 0], [0, 4.53, 0], [0, 0, 3.97]], "born_charges_e": [{"site": "Ba1", "mean": 2.84, "tensor": [[2.58, -0.25, -0.11], [-0.12, 3.12, -0.06], [0.04, -0.07, 2.82]]}, {"site": "Ba2", "mean": 2.58, "tensor": [[2.69, 0.04, -0.16], [0.08, 2.41, -0.18], [0.02, -0.13, 2.65]]}, {"site": "Ba3", "mean": 2.51, "tensor": [[2.57, 0.05, 0.03], [-0.07, 2.37, 0.01], [-0.13, 0.19, 2.61]]}, {"site": "B1", "mean": 0.79, "tensor": [[0.37, 1.29, 0.2], [1.32, 2.17, 0.46], [0.18, 0.44, -0.18]]}, {"site": "B2", "mean": 0.74, "tensor": [[0.26, -1.28, 0.34], [-1.23, 2.21, -0.64], [0.27, -0.54, -0.26]]}, {"site": "N1", "mean": -2.33, "tensor": [[-2.01, 0.47, -0.03], [0.63, -3.05, 0.17], [-0.04, 0.21, -1.91]]}, {"site": "N2", "mean": -2.31, "tensor": [[-2.0, 0.48, -0.08], [0.47, -3.1, 0.16], [-0.14, 0.21, -1.83]]}, {"site": "N3", "mean": -2.4, "tensor": [[-2.23, 0.56, 0.27], [0.54, -2.98, -0.27], [0.27, -0.05, -1.98]]}, {"site": "N4", "mean": -2.43, "tensor": [[-2.24, -0.64, -0.33], [-0.51, -3.14, -0.15], [-0.23, -0.29, -1.9]]}], "infrared_active_frequencies_cm-1": [30, 44, 47, 51, 55, 62, 64, 67, 70, 71, 75, 79, 80, 86, 89, 92, 94, 95, 100, 104, 109, 116, 123, 128, 131, 138, 146, 159, 159, 167, 170, 173, 177, 182, 183, 186, 197, 197, 206, 208, 210, 218, 229, 232, 239, 262, 262, 271, 274, 293, 294, 323, 325, 340, 601, 602, 603, 620, 620, 622, 623, 623, 624, 636, 638, 639, 1050, 1052, 1053, 1054, 1054, 1056, 1681, 1682, 1698, 1699, 1731, 1742], "permittivity_that_each_adds": [0.07, 0.07, 0.52, 0.15, 0.02, 0.11, 0.1, 0.0, 0.31, 0.2, 0.0, 0.08, 0.14, 0.11, 0.0, 0.0, 0.1, 0.07, 0.07, 0.08, 0.28, 0.05, 0.19, 0.08, 0.86, 0.38, 1.37, 0.11, 1.03, 0.53, 0.85, 0.95, 0.68, 0.23, 0.01, 0.08, 0.24, 0.34, 0.12, 0.0, 0.0, 0.06, 0.37, 0.32, 0.1, 0.06, 0.02, 0.06, 0.05, 0.05, 0.01, 0.01, 0.0, 0.02, 0.01, 0.0, 0.0, 0.01, 0.0, 0.0, 0.0, 0.01, 0.0, 0.0, 0.0, 0.0, 0.0, 0.0, 0.0, 0.0, 0.0, 0.0, 0.0, 0.06, 0.02, 0.05, 0.0, 0.0], "other_optical_frequencies_cm-1": [37, 45, 52, 65, 73, 75, 94, 108, 136, 141, 157, 168, 181, 191, 200, 211, 252, 262, 314, 601, 620, 623, 636, 1050, 1054, 1695, 1712], "highest_polar_longitudinal_frequency_cm-1": 1749}, "structure": {"cell": {"a": 4.261, "b": 11.063, "c": 14.795}, "sites": [["Ba", "4a", 0.0982, 0.1878, 0.386], ["Ba", "4a", 0.1488, 0.4628, 0.8296], ["Ba", "4a", 0.2263, 0.345, 0.093], ["B", "4a", 0.0952, 0.0002, 0.0209], ["B", "4a", 0.234, 0.1421, 0.7614], ["N", "4a", 0.0678, 0.3995, 0.4954], ["N", "4a", 0.0912, 0.2466, 0.7422], ["N", "4a", 0.148, 0.9662, 0.2839], ["N", "4a", 0.2142, 0.1112, 0.0367]], "relaxed_in": "r²SCAN", "starting_structure": "a measured one from the Crystallography Open Database"}, "ground_state": {"method": "r²SCAN", "program": "dft", "energy_above_hull_meV_per_atom": 0, "magnetic_order": "none"}, "notes_on_the_results": {"notes": ["The k-mesh may be coarse for the vibrations. It wasn't refined further, since a small error in their forces would change the static permittivity by under 4%.", "Of the 11.9 that the ions add to the mean permittivity, 1.37 comes from the vibration at 146 cm⁻¹ (kinetic energy 67% N, 20% Ba and 13% B) and 1.03 from that at 159 cm⁻¹ (68% N, 18% B and 14% Ba). The lowest vibration that adds 0.1 or more is at 47 cm⁻¹ (94% Ba), and adds 0.52. The polar vibrations' mean frequency, weighted by what each adds and taken over inverse squares, is 111 cm⁻¹. That leaves out those under 44 cm⁻¹, which together add only 0.07.", "The lowest optical vibration's kinetic energy is 89% Ba, and the highest one's 70% B and 30% N."]}, "run_times": {"this_property": ["r²SCAN DFPT Γ-point phonons, permittivity and Born charges with their ground state (36 atoms, 12 k-points, further k-points of its own for the field's response): 8 s on one H100 GPU."]}}